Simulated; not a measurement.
{"formula": "CaNiCu2Ga4", "space_group": "R-3m", "property": "Bader charges", "method": {"name": "r²SCAN, with Bader's analysis of the density", "program": "our DFT code", "known_error": "In our tests on over 100 crystals, our DFT code's and VASP's mean charges of an element differed by 0.01 e in the median, and by about 0.3 e at most, in perchlorates, where our DFT code's match a calculation with all the electrons."}, "notes": ["Sites are numbered by element in the order of the structure's list, and are given only where an element's atoms differ by 0.05 e or more.", "A Bader charge is not an oxidation state: in a salt it's usually smaller, and in an alloy it also counts how the atoms share the space.", "Our own script averages the atoms' charges, and gives any maximum of the density on a bond between two like atoms of a non-metal or metalloid to those atoms.", "Electrons between the atoms, as in an electride, count as an atom's unless the density has a maximum there."], "values": {"mean_charges_e": {"Ca": 1.39, "Ni": -0.35, "Cu": -0.33, "Ga": -0.1}, "charges_of_unlike_sites_e": {"Ga1": 0.21, "Ga2": -0.4}, "mean_basin_volumes_Å3": {"Ca": 15.0, "Ni": 12.6, "Cu": 15.0, "Ga": 18.2}}, "structure": {"cell": {"a": 4.082, "c": 27.109}, "sites": [["Ca", "3a", 0, 0, 0], ["Ni", "3b", 0, 0, 0.5], ["Cu", "6c", 0, 0, 0.2298], ["Ga", "6c", 0, 0, 0.1327], ["Ga", "6c", 0, 0, 0.4065]], "relaxed_in": "r²SCAN", "starting_structure": "a calculated one from the Alexandria database"}, "ground_state": {"method": "r²SCAN", "program": "our DFT code", "energy_above_hull_meV_per_atom": 89, "magnetic_order": "none"}, "run_times": {"this_property": ["Our DFT code, r²SCAN single point with Bader charges (8 atoms, 722 k-points): 22 s on 4 vCPUs (AMD EPYC)."]}}